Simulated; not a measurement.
{"formula": "YCrTiO6", "space_group": "Cc", "property": "refractive index and optical absorption", "method": {"name": "r²SCAN+U by independent particles, moved to HSE06's gap, without excitons, local fields, phonons or spin–orbit coupling", "program": "dft", "known_error": "We have no test on magnets, and in our tests on 54 other crystals with direct gaps over 1.2 eV, it missed the refractive index measured below the gap by 3% on average."}, "notes": ["The onsets share the error of HSE06's gap. In our tests on 44 magnetic insulators of 3d metals, HSE06 missed the measured gap, mostly an edge of absorption, by 0.7 eV on average, and was usually too wide.", "Coordinates of k are in the reciprocal axes of the conventional cell.", "The remaining notes are on the crystal's structure and ground state.", "r²SCAN+U can choose the wrong magnetic order, or give one to a crystal that really has none.", "With a U, an order of the d orbitals can distort a crystal far more than it really does."], "caution": "Some of these results are doubtful; see the notes after them.", "structure": {"cell": {"a": 5.006, "b": 8.667, "c": 9.716, "beta": 90.59}, "sites": [["Y", "4a", 0, 0.0046, 0], ["Cr", "4a", 0.0048, 0.3388, 0.2613], ["Ti", "4a", 0.0106, 0.326, 0.7272], ["O", "4a", 0.1518, 0.4982, 0.1383], ["O", "4a", 0.188, 0.1897, 0.1336], ["O", "4a", 0.2091, 0.1754, 0.6366], ["O", "4a", 0.3295, 0.3168, 0.354], ["O", "4a", 0.351, 0.3166, 0.8502], ["O", "4a", 0.386, 0.0101, 0.8541]], "relaxed_in": "r²SCAN+U (U = 1 eV on Cr and 1.4 eV on Ti)", "starting_structure": "a calculated one from the Open Quantum Materials Database"}, "values": {"refractive_index_at_long_wavelengths": 2.34, "electronic_permittivity": 5.47, "refractive_index_at_589_nm": 2.6, "refractive_index_at_589_nm_by_polarisation": {"along c": 2.4, "perpendicular to the bc plane": 2.64, "along b": 2.74}, "birefringence_at_long_wavelengths": 0.236, "birefringence_at_589_nm": 0.34, "abbe_number": null, "onset_of_direct_absorption_at_1_per_μm_eV": 2.36, "onset_above_band_gap_eV": 0.07, "onset_of_direct_absorption_at_10_per_μm_eV": 2.42, "direct_absorption_at_589_nm_per_μm": 0, "efficiency_of_an_ideal_solar_cell_0.5_μm_thick_by_direct_absorption_percent": 12.8}, "ground_state": {"method": "r²SCAN+U", "program": "dft", "energy_above_hull_meV_per_atom": 106, "magnetic_order": "ferromagnetic"}, "notes_on_the_results": {"notes": ["Every transition is moved up by 1.52 eV, which makes the least direct gap 2.35 eV, as in HSE06. The band gap in HSE06 is 2.28 eV, and without phonons nothing is absorbed between the two.", "The transition across r²SCAN+U's least direct gap, at a point near k = (0.31, 1, 0.4), is weak: its Kane energy 2|p|²/m is 0.02 eV, as a mean over polarisations. No transition at that point up to 3.0 eV higher has a mean Kane energy of 1 eV. But absorption is strong just above that gap, so the transition across the least direct gap doesn't describe the edge.", "The polarisations' onsets lie close together: their spread, from where one reaches 1 per μm to where all do, is 0.03 eV.", "Up to 9 eV, the mean ε₂, smoothed by 0.1 eV, has 5 peaks, of which the lowest in energy and the most prominent are 3.3 at 2.6 eV, 3.9 at 3.5 eV, 5.8 at 6.7 eV and 5.9 at 8.6 eV.", "The mean index rises by 0.2211 from 656 to 486 nm, for an Abbe number of 7.2, which doesn't count, since the crystal absorbs at or near those wavelengths.", "Sunlight (AM1.5G) offers 9.2 mA/cm² above the band gap of 2.28 eV, of which a film 500 nm thick on a mirror, with no reflection at its front, absorbs 7.0 by direct transitions. With only the radiative loss of a perfect absorber with that gap, a film's efficiency would be 12.8%. That is as uncertain as the absorption near the edge.", "The shift exceeds the gap that it corrects, so the strength of the absorption near the edge is uncertain. Where that absorption is strong, the index is uncertain too, even at long wavelengths. In a magnet one shift for all transitions is crude, and those within an ion's own shell, which colour many such crystals, are missing.", "The remaining notes are on the crystal's structure and ground state.", "The crystal's relaxation began in space group P-31c with 18 atoms in the primitive cell, and didn't keep that symmetry.", "In our tests on oxides of tetravalent or pentavalent Cr, so narrow a gap in r²SCAN with a U was typically a quarter of HSE06's. So it may be several times too narrow, though the only one that we could set against measurement was too wide."]}, "run_times": {"this_property": ["HSE06 single point with band energies (18 atoms, 32 k-points, bands at 8 k-points, spin-polarised): 93 s on 16 vCPUs (AMD EPYC).", "r²SCAN+U single point with independent-particle optics, 2 runs (18 atoms, 256 k-points, spin-polarised): 1.7 min (1 k-point for the optics, 53 empty bands) and 17 min (79 empty bands, k·p interpolation between the k-points) on 16 vCPUs (AMD EPYC).", "Together these used 5.5 vCPU-hours."]}}